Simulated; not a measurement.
{"formula": "RbLi3Se2", "space_group": "C2/m", "property": "relaxed structure and formation energy", "method": {"name": "r²SCAN", "program": "dft", "known_error": "On compounds other than oxides and halides in our tests, it missed measured formation enthalpies by 0.06 eV per atom and volumes by 1.6% on average. Its competing phases and elements may have used any of our builds. Put on one zero, their energies agreed within 0.13 meV per atom in nine of ten, but about one magnetic run in fifty ended in another state."}, "notes": ["A learned potential took the relaxation's first steps, and DFT finished it. No distortion of lower symmetry was looked for, except any that an order of spins or orbitals brings, so the crystal may be unstable against one.", "The hull is built from a list of measured and predicted phases of these elements, in the same method. Most of those were relaxed by a learned potential and then loosely by DFT, which in a few left the potential's cell as it was.", "A label such as Li1 counts that element's sites, in the structure's order.", "The formation energy is relative to bcc Rb, bcc Li and trigonal Se.", "Our list of phases has no other structure of this formula, so none was compared.", "The gap in r²SCAN is typically 20 to 30% too narrow, by our tests."], "values": {"formation_energy_eV_per_atom": -1.368, "energy_above_hull_meV_per_atom": 38, "cohesive_energy_eV_per_atom": 3.12, "band_gap_eV": 3.21, "gap_is_direct": true, "least_direct_gap_eV": 3.21, "density_g_per_cm3": 3.13, "volume_Å3_per_atom": 23.4, "magnetic_order": "none", "dimensions_of_bonding": 3, "is_polar": false, "nearest_neighbours_Å": {"Li–Se": 2.4, "Rb–Se": 3.55}, "neighbours": {"Rb": "7 Se at 3.55 to 3.81 Å and 2 Li at 3.62 and 3.78 Å", "Li1": "3 Se (2 at 2.40 and 1 at 2.47 Å) [LiSe₃ trigonal plane]", "Li2": "4 Se (1 at 2.53, 1 at 2.57 and 2 at 2.76 Å) and 1 Li at 2.55 Å [LiSe₄ tetrahedron, angles 100 to 122°]", "Li3": "4 Se (1 at 2.49, 2 at 2.68 and 1 at 2.88 Å) and 3 Li (1 at 2.55 and 2 at 2.89 Å) [LiSe₄, with angles of 94, 108, 109 and 122°]", "Se1": "6 Li at 2.47 to 2.76 Å and 3 Rb (2 at 3.63 and 1 at 3.81 Å)", "Se2": "5 Li (4 at 2.40 to 2.57 and 1 at 2.88 Å) and 4 Rb (2 at 3.55 and 2 at 3.79 Å)"}, "lowest_mixture_of_other_formulas": [{"formula": "Li2Se", "space_group": "Fm-3m", "share_of_atoms": 0.5, "formation_energy_eV_per_atom": -1.429, "structure_is_from": "the Materials Project"}, {"formula": "RbLiSe", "space_group": "P4/nmm", "share_of_atoms": 0.5, "formation_energy_eV_per_atom": -1.384, "structure_is_from": "the Materials Project"}], "energy_above_that_mixture_meV_per_atom": 38}, "structure": {"cell": {"a": 16.7, "b": 4.345, "c": 8.515, "beta": 114.63}, "sites": [["Rb", "4i", 0.1309, 0, 0.0432], ["Li", "4i", 0.0623, 0, 0.394], ["Li", "4i", 0.3111, 0, 0.5411], ["Li", "4i", 0.4018, 0, 0.3626], ["Se", "4i", 0.1976, 0, 0.6659], ["Se", "4i", 0.477, 0, 0.7352]], "relaxed_in": "r²SCAN", "before_relaxation": {"source": "a calculated one, made by putting other elements into a structure from the Materials Project or the Crystallography Open Database and relaxing it with the learned potential PET-OMat", "space_group": "C2/m", "cell": {"a": 16.863, "b": 4.356, "c": 8.582, "beta": 114.58}, "sites": [["Rb", "4i", 0.1308, 0, 0.0414], ["Li", "4i", 0.0637, 0, 0.3956], ["Li", "4i", 0.3105, 0, 0.5398], ["Li", "4i", 0.4033, 0, 0.3663], ["Se", "4i", 0.198, 0, 0.666], ["Se", "4i", 0.4766, 0, 0.7332]]}}, "notes_on_the_results": {"notes": ["Through its 3 Se, Li1 shares edges with 4 Li, and corners with 5 Li (Li–Se–Li 87 to 130°). Through its 4 Se, Li2 shares a face with 1 Li, edges with 4 Li, and corners with 8 Li (Li–Se–Li 99 to 135°). Through its 4 Se, Li3 shares a face with 1 Li, edges with 3 Li, and corners with 9 Li (Li–Se–Li 87 to 135°). That count leaves out Rb.", "The relaxed crystal is itself among the listed phases, one from Alexandria.", "No moments survive from a start with parallel spins.", "The band gap is direct, at Γ. The valence bands are as high at a point near k = (0.36, 0.14, −0.03), to within 0.01 eV. Here k is in the reciprocal axes of the conventional cell."]}, "run_times": {"relaxation_and_ground_state": ["The learned potential PET-MAD, first guess at the structure, which DFT may not use (12 atoms): 15 s on 4 vCPUs (AMD EPYC).", "r²SCAN single point, 2 runs (12 atoms): 13 s (36 k-points, spin-polarised) and 19 s (144 k-points) on 4 vCPUs (Intel Xeon).", "r²SCAN relaxation (12 atoms, 36 k-points, 4 steps): 14 s on 4 vCPUs (Intel Xeon).", "r²SCAN single point with band energies (12 atoms, 36 k-points, bands at 86 k-points): 9 s on 16 vCPUs (Intel Xeon).", "r²SCAN single point with band energies, 2 runs (12 atoms, 36 k-points): 17 s (bands at 20 k-points) and 17 s (bands at 15 k-points) on 4 vCPUs (Intel Xeon).", "Together these used 8.7 vCPU-minutes."]}}